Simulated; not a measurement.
{"formula": "TiAs", "space_group": "P6_3/mmc", "property": "phonon spectrum", "method": {"name": "harmonic phonons by finite displacements in r²SCAN", "program": "The DFT code for the forces and phonopy 4.13 for the interpolation, with our own scripts for the force constants and sums", "known_error": "In our tests on crystals that r²SCAN makes metals without moments, the entropy at 298 K was typically 2% from the measured one and at worst 13% too low (13 crystals), the highest optical frequency at Γ, without any longitudinal shift, typically 4% and at worst 14% (14), and the zone's boundary wasn't tested."}, "notes": ["The force constants are from frozen waves at 8 distinct wavevectors, on a superlattice that is at least 12 Å across.", "The electrons are smeared by 0.15 eV, which weakens any anomaly that comes from the Fermi surface.", "The sums over the modes are given whether or not the crystal survives to each temperature, and leave out anharmonicity, thermal expansion and the electrons' part.", "The k-points can move a metal's low modes far: in our tests a denser mesh raised one by half in one metal, and made a large imaginary one real in another.", "An instability that the Fermi surface causes between the calculated wavevectors could be missed, as could a weak one to a uniform strain.", "The Debye temperature is that of a Debye spectrum with the same mean frequency, and can lie far from the usual one, which rests on the sound waves.", "The dispersion's lines are in the reciprocal axes of the conventional cell, and run from Γ up to the wave that doubles the primitive cell. A point with * is interpolated, which is least sure for the lowest branches, and can make a real mode imaginary."], "values": {"has_imaginary_modes": false, "highest_frequency_cm-1": 292, "optical_frequencies_at_gamma_cm-1": [191, 191, 224, 234, 234, 254, 270, 270, 272], "frequencies_at_zone_boundary_cm-1": {"M": [93, 111, 152, 190, 193, 212, 212, 215, 219, 259, 260, 270], "A": [120, 120, 120, 120, 153, 153, 262, 262, 262, 262, 290, 290], "L": [135, 135, 142, 142, 164, 164, 246, 246, 246, 246, 266, 266]}, "dispersion_cm-1": {"(ζ, 0, 0)": {"ζ = 0": [0, 0, 0, 190, 190, 224, 234, 234, 254, 270, 270, 272], "ζ = 1/8*": [39, 58, 71, 184, 191, 192, 231, 249, 252, 271, 271, 273], "ζ = 1/4": [76, 109, 130, 150, 173, 192, 225, 244, 257, 266, 269, 274], "ζ = 3/8*": [102, 104, 154, 166, 183, 192, 220, 229, 244, 258, 263, 272], "ζ = 1/2": [93, 111, 152, 190, 193, 212, 212, 215, 219, 259, 260, 270]}, "(ζ, ζ, 0)": {"ζ = 0": [0, 0, 0, 190, 190, 224, 234, 234, 254, 270, 270, 272], "ζ = 1/6*": [87, 125, 136, 145, 167, 195, 219, 246, 255, 259, 269, 275], "ζ = 1/4": [116, 119, 154, 155, 166, 209, 214, 238, 240, 252, 261, 277], "ζ = 1/3*": [135, 135, 145, 145, 151, 216, 220, 244, 244, 247, 247, 280], "ζ = 1/2": [93, 111, 152, 190, 193, 212, 212, 215, 219, 259, 260, 270]}, "(0, 0, ζ)": {"ζ = 0": [0, 0, 0, 190, 190, 224, 234, 234, 254, 270, 270, 272], "ζ = 1/8*": [32, 32, 45, 183, 183, 216, 239, 239, 258, 269, 269, 277], "ζ = 1/4*": [63, 63, 86, 166, 166, 200, 248, 248, 268, 268, 269, 287], "ζ = 3/8*": [93, 93, 122, 145, 145, 178, 256, 256, 266, 266, 281, 292], "ζ = 1/2": [120, 120, 120, 120, 153, 153, 262, 262, 262, 262, 290, 290]}}, "density_of_states": {"bin_width_cm-1": 20, "percent_of_modes": [0, 0, 1, 1, 3, 10, 6, 8, 8, 8, 6, 10, 21, 16, 1]}, "mean_frequency_cm-1": 199, "mean_frequency_by_element_cm-1": {"Ti": 212, "As": 185}, "debye_temperature_of_the_mean_frequency_K": 381, "widest_gap_cm-1": 0, "zero_point_energy_meV_per_atom": 37.0, "vibrational_free_energy_meV_per_atom": {"50 K": 37, "100 K": 34, "200 K": 20, "298 K": -5, "600 K": -123, "1000 K": -338}, "vibrational_entropy_J_per_K_mol_atoms": {"50 K": 1.6, "100 K": 7.5, "200 K": 19.7, "298 K": 28.5, "600 K": 45.2, "1000 K": 57.8}, "isochoric_heat_capacity_J_per_K_mol_atoms": {"50 K": 4.3, "100 K": 13.3, "200 K": 20.9, "298 K": 23.0, "600 K": 24.4, "1000 K": 24.8}, "isochoric_specific_heat_at_298_K_J_per_g_K": 0.374, "mean_on_site_force_constant_N_per_m": {"Ti": 138, "As": 166}, "rms_displacement_along_one_axis_at_298_K_Å": {"Ti": 0.075, "As": 0.068}, "rms_displacement_along_one_axis_at_0_K_Å": {"Ti": 0.043, "As": 0.037}, "rms_displacement_by_axis_at_298_K_Å": {"Ti": {"c": 0.066, "perpendicular to c": 0.079}, "As": {"c": 0.069, "perpendicular to c": 0.068}}}, "structure": {"cell": {"a": 3.672, "c": 6.039}, "sites": [["Ti", "2a", 0, 0, 0], ["As", "2c", "1/3", "2/3", 0.25]], "relaxed_in": "r²SCAN", "starting_structure": "a calculated one from the Materials Project"}, "ground_state": {"method": "r²SCAN", "program": "dft", "energy_above_hull_meV_per_atom": 7, "magnetic_order": "none"}, "notes_on_the_results": {"notes": ["The zone's boundary is listed only where a wave doubles the cell. The softest mode there has 53% of its kinetic energy on As and 47% on Ti. Ti moves furthest.", "The spectrum has no gap wider than 6 cm⁻¹.", "The remaining notes are on the crystal's structure and ground state.", "The crystal lies 7 meV per atom above another structure of this formula, one from the Materials Project in space group P6_3/mmc too but with its atoms arranged differently."]}, "run_times": {"this_property": ["r²SCAN single point (4 atoms, 2,560 k-points): 18 s on 4 vCPUs (Intel Xeon).", "r²SCAN single point, 18 runs: from 27 s (4 atoms, 2,560 k-points) to 3.4 min (16 atoms, 640 k-points) on 16 vCPUs, summing to 32 min.", "phonopy, phonon spectrum and thermal properties from given force constants (4 atoms): 1 s on 4 vCPUs (AMD EPYC).", "phonopy, phonon density of states from given force constants (4 atoms): 2 s on 4 vCPUs (AMD EPYC).", "phonopy, phonon dispersion from given force constants (4 atoms): 1 s on 4 vCPUs (AMD EPYC).", "Together these used 8.6 vCPU-hours."]}}